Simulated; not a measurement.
{"formula": "NaScO2", "space_group": "R-3m", "property": "phonon spectrum", "method": {"name": "harmonic phonons by finite displacements in r²SCAN", "program": "The DFT code for the forces and phonopy 4.13 for the interpolation, with our own scripts for the force constants and sums", "known_error": "In our tests of r²SCAN on insulators without moments, the highest optical frequency at Γ, without any longitudinal shift, was typically 1.3% from the measured one (91 crystals) and the entropy at 298 K 1.2% (62), with nine in ten within about 6 and 4%, but one soft polar mode was 30% too low."}, "notes": ["The force constants are from frozen waves at 8 distinct wavevectors, on a superlattice that is at least 12 Å across.", "The LO–TO splitting is from Born charges and ε∞ found by perturbation theory with r²SCAN.", "The optical frequencies at Γ are without the shift of the longitudinal modes.", "The sums over the modes are given whether or not the crystal survives to each temperature, and leave out anharmonicity and thermal expansion.", "An instability between the calculated wavevectors could be missed, as could a weak one to a uniform strain.", "The Debye temperature is that of a Debye spectrum with the same mean frequency, and can lie far from the usual one, which rests on the sound waves.", "The dispersion's lines are in the reciprocal axes of the conventional cell, and run from Γ up to the wave that doubles the primitive cell. A point with * is interpolated, which is least sure for the lowest branches, and can make a real mode imaginary. At ζ = 0 the longitudinal modes have their shift for that direction.", "Wavevectors q are in the reciprocal axes of the conventional cell.", "The remaining notes are on the crystal's structure and ground state.", "The gap in r²SCAN is typically 20 to 30% too narrow, by our tests."], "caution": "The crystal's structure or ground state is in some doubt; see the notes after the results.", "structure": {"cell": {"a": 3.156, "c": 16.187}, "sites": [["Na", "3a", 0, 0, 0], ["Sc", "3b", 0, 0, 0.5], ["O", "6c", 0, 0, 0.2349]], "relaxed_in": "r²SCAN", "starting_structure": "a measured one from the Crystallography Open Database"}, "values": {"has_imaginary_modes": false, "highest_frequency_cm-1": 659, "optical_frequencies_at_gamma_cm-1": [172, 172, 281, 304, 304, 388, 388, 501, 542], "highest_longitudinal_frequency_at_gamma_cm-1": 659, "frequencies_at_zone_boundary_cm-1": {"q = (0, 0, 3/2)": [88, 88, 150, 150, 168, 287, 303, 303, 389, 389, 557, 630], "q = (0, 1/2, 1)": [172, 173, 227, 227, 278, 340, 360, 368, 377, 470, 486, 564], "q = (1/2, 0, 1/2)": [176, 216, 225, 239, 255, 349, 355, 373, 410, 442, 488, 557]}, "dispersion_cm-1": {"(ζ, 0, 0)": {"ζ = 0": [0, 0, 0, 172, 172, 281, 304, 388, 388, 501, 542, 659], "ζ = 3/8*": [168, 179, 217, 241, 267, 334, 340, 383, 388, 458, 469, 594], "ζ = 3/4": [144, 156, 180, 220, 245, 287, 328, 383, 383, 443, 533, 591], "ζ = 9/8*": [107, 126, 162, 167, 180, 270, 308, 384, 388, 415, 555, 614], "ζ = 3/2": [172, 173, 227, 227, 278, 340, 360, 368, 377, 470, 486, 564]}, "(ζ, ζ, 0)": {"ζ = 0": [0, 0, 0, 172, 172, 281, 304, 388, 388, 501, 542, 659], "ζ = 1/6*": [141, 164, 213, 214, 274, 295, 339, 376, 394, 460, 488, 615], "ζ = 1/4": [176, 211, 235, 256, 284, 355, 358, 372, 424, 447, 448, 564], "ζ = 1/3*": [181, 224, 233, 248, 345, 346, 374, 398, 399, 444, 451, 537], "ζ = 1/2": [172, 173, 227, 227, 278, 340, 360, 368, 377, 470, 486, 564]}, "(0, 0, ζ)": {"ζ = 0": [0, 0, 0, 172, 172, 304, 304, 352, 388, 388, 542, 633], "ζ = 3/8*": [31, 31, 56, 169, 169, 304, 304, 344, 389, 389, 544, 632], "ζ = 3/4*": [59, 59, 108, 162, 162, 303, 303, 324, 389, 389, 550, 631], "ζ = 9/8*": [80, 80, 150, 154, 154, 300, 303, 303, 389, 389, 555, 630], "ζ = 3/2": [88, 88, 150, 150, 168, 287, 303, 303, 389, 389, 557, 630]}}, "density_of_states": {"bin_width_cm-1": 40, "percent_of_modes": [0, 0, 1, 4, 13, 12, 10, 4, 11, 15, 7, 9, 3, 4, 4, 2, 0]}, "mean_frequency_cm-1": 332, "mean_frequency_by_element_cm-1": {"Na": 217, "Sc": 291, "O": 411}, "debye_temperature_of_the_mean_frequency_K": 638, "widest_gap_cm-1": 0, "zero_point_energy_meV_per_atom": 61.8, "vibrational_free_energy_meV_per_atom": {"50 K": 62, "100 K": 61, "200 K": 54, "298 K": 39, "600 K": -44, "1000 K": -210}, "vibrational_entropy_J_per_K_mol_atoms": {"50 K": 0.4, "100 K": 3.0, "200 K": 10.9, "298 K": 18.1, "600 K": 33.5, "1000 K": 45.8}, "isochoric_heat_capacity_J_per_K_mol_atoms": {"50 K": 1.4, "100 K": 6.9, "200 K": 15.8, "298 K": 19.9, "600 K": 23.5, "1000 K": 24.4}, "isochoric_specific_heat_at_298_K_J_per_g_K": 0.797, "mean_on_site_force_constant_N_per_m": {"Na": 68, "Sc": 267, "O": 169}, "rms_displacement_along_one_axis_at_298_K_Å": {"Na": 0.094, "Sc": 0.063, "O": 0.07}, "rms_displacement_along_one_axis_at_0_K_Å": {"Na": 0.06, "Sc": 0.04, "O": 0.053}, "rms_displacement_by_axis_at_298_K_Å": {"Na": {"c": 0.086, "perpendicular to c": 0.098}, "Sc": {"c": 0.072, "perpendicular to c": 0.058}, "O": {"c": 0.073, "perpendicular to c": 0.069}}}, "ground_state": {"method": "r²SCAN", "program": "dft", "energy_above_hull_meV_per_atom": 0, "magnetic_order": "none"}, "notes_on_the_results": {"notes": ["The zone's boundary is listed only where a wave doubles the cell. The softest mode there has 67% of its kinetic energy on Sc and 33% on O, and moves the atoms mostly perpendicular to c. Sc moves furthest.", "The spectrum has no gap wider than 6 cm⁻¹.", "The remaining notes are on the crystal's structure and ground state.", "Learned potentials relaxed some other structures of this formula and put them higher, and DFT didn't calculate them, so one may still be lower."]}, "run_times": {"this_property": ["r²SCAN single point, 34 runs: from 6 s (4 atoms, 256 k-points) to 35 s (16 atoms, 64 k-points) on 4 vCPUs (AMD EPYC), summing to 11 min.", "r²SCAN DFPT permittivity and Born charges with their ground state (4 atoms, 196 k-points, further k-points of its own for the field's response): 9 s on 4 vCPUs (AMD EPYC).", "phonopy, phonon spectrum and thermal properties from given force constants (4 atoms): 3 s on 4 vCPUs (AMD EPYC).", "phonopy, phonon density of states from given force constants (4 atoms): 3 s on 4 vCPUs (AMD EPYC).", "phonopy, phonon dispersion from given force constants (4 atoms): 2 s on 4 vCPUs (AMD EPYC).", "Together these used 46 vCPU-minutes."]}}